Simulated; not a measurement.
{"formula": "CsTiF4", "space_group": "P4/nmm", "property": "surface energy and band edges", "of": {"face": "(0 0 1)", "termination": "half a plane of Cs, with Cs at 0.40 Å beneath it as cut"}, "method": {"name": "r²SCAN+U (U = 1.4 eV on Ti) on a slab, with HSE06 for the band edges that are marked so", "program": "dft", "known_error": "Magnets with a gap are untested, and on ten faces of other crystals ionisation energies were on average 0.8 eV too low in r²SCAN and 0.4 eV off in HSE06, and up to 1.7 and 1.1 too low. No slab in those tests had a U."}, "notes": ["The slab was started in the crystal's magnetic order, and no other was tried at the face.", "The moments are sizes, for each element's outermost atoms, however deep those lie. Each is within a sphere whose radius is about 0.4 of its atom's shortest bond, so a change in that bond at the face changes the value by that alone.", "The cut leaves half of one plane on each side, and a face that ends in a whole plane can have very different values.", "The cut breaks 31.3 Cs–F (3.00 to 3.45 Å) bonds per nm², for the two new faces together.", "In the slab's middle, the orbitals that have a U started from the crystal's own filling. Near its faces they went on from a thinner slab's, which had started from that too. The free atoms were slightly shaken. The outer ions' other fillings weren't searched, and one may lie lower.", "The slab is bare and stoichiometric. A learned potential (PET-OMat) chose its cut and starting positions, from which r²SCAN+U relaxed it, with its middle held. A reconstruction may have been missed.", "The remaining notes are on the crystal's structure and ground state.", "In our tests on five chlorides and bromides, the gap in r²SCAN with a U was up to 1.5 eV too narrow. We have tested no fluoride, whose gap may be several eV too narrow.", "r²SCAN+U can choose the wrong magnetic order, or give one to a crystal that really has none.", "A U can give moments to a compound with one d electron that really has none, as it does the metal SrVO₃, and VO₂, whose ions really pair."], "caution": "Some of these results are doubtful; see the notes after them.", "structure": {"origin_choice": 2, "cell": {"a": 7.994, "c": 6.478}, "sites": [["Cs", "2a", 0.75, 0.25, 0], ["Cs", "2c", 0.25, 0.25, 0.0618], ["Ti", "4e", 0, 0, 0.5], ["F", "8i", 0.25, 0.5047, 0.4389], ["F", "8j", 0.0369, 0.0369, 0.7848]], "relaxed_in": "r²SCAN+U (U = 1.4 eV on Ti)", "starting_structure": "a measured one from the Crystallography Open Database", "slab": {"atoms": 72, "thickness_A": 19.4, "surface_cell": {"a": 7.99, "b": 7.99, "gamma": 90.0}}}, "values": {"surface_energy_J_per_m2": 0.33, "ionisation_energy_eV": 2.74, "electron_affinity_eV": 0.5, "ionisation_energy_hse06_eV": 3.43, "electron_affinity_hse06_eV": -0.09, "tensile_surface_stress_averaged_over_directions_N_per_m": -0.5, "outer_atoms_move_out_from_slab_middle_A": {"Cs": -0.58}, "moment_within_spheres_of_topmost_atoms_μB": {"Ti": 0.69}, "their_moment_within_spheres_in_the_crystal_μB": {"Ti": 0.7}}, "ground_state": {"method": "r²SCAN+U", "program": "dft", "energy_above_hull_meV_per_atom": 0, "magnetic_order": "antiferromagnetic"}, "notes_on_the_results": {"notes": ["In HSE06 the crystal and the slab may have their open shells in different states, so its band edges are less sure.", "Another cut of this face, which the learned potential puts about as low or lower, wasn't calculated to the end or failed a check."]}, "run_times": {"this_property": ["The learned potential PET-OMat, first guess at the structure, which DFT may not use (24 atoms): 8 s on 4 vCPUs (AMD EPYC).", "The learned potential PET-OMat, screening and relaxations of candidate slabs, 4 runs: from 3.0 min (at most 96 atoms, 1 face) to 7.9 min (at most 96 atoms, 10 faces) on 16 vCPUs, summing to 21 min.", "r²SCAN+U relaxation in a fixed cell, 11 runs (spin-polarised): from 33 s (24 atoms, 36 k-points, 5 steps) to 9.5 min (96 atoms, 6 k-points, cell with vacuum, 9 steps) on 16 vCPUs, summing to 32 min.", "r²SCAN+U single point (24 atoms, 36 k-points, spin-polarised): 25 s on 4 vCPUs (AMD EPYC).", "r²SCAN+U single point, 15 runs (spin-polarised): from 14 s (24 atoms, 48 k-points) to 3.6 min (72 atoms, 12 k-points, cell with vacuum) on 16 vCPUs, summing to 21 min.", "r²SCAN+U single point with band energies, 3 runs (72 atoms, bands at 20 k-points, spin-polarised, cell with vacuum): from 3.3 min to 4.0 min (both of those: 12 k-points) on 16 vCPUs, summing to 11 min.", "r²SCAN+U single point with band energies (24 atoms, 16 k-points, bands at 1 k-point, spin-polarised): 20 s on 4 vCPUs (AMD EPYC).", "HSE06 single point (24 atoms, 16 k-points, spin-polarised): 30 s on 16 vCPUs (AMD EPYC).", "HSE06 single point, 3 runs (48 atoms, 4 k-points, spin-polarised, cell with vacuum): 51 to 61 min each on 16 vCPUs, summing to 2.7 h.", "Together these used 67 vCPU-hours.", "These runs were for 5 cuts of its faces together."]}}